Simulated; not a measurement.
{"formula": "MnVO3", "space_group": "Pnma", "property": "magnetic ordering temperature, exchange couplings and magnons", "method": {"name": "r²SCAN+U (U = 1.7 eV on Mn and 1 eV on V) fit to collinear orders' energies, with a classical Monte Carlo", "program": "The DFT code and UppASD 6.0.2", "known_error": "On oxides and fluorides with a U it was mostly too low, and came within a quarter of the measured ordering temperature for 7 of 9 in our first test but only 1 of 11 in a second, where it gave 0.1 to 2 times the measured one, and it was far too high for a ferromagnetic iodide."}, "notes": ["These values belong to the calculated collinear order, which may well not be the real one, and another order would have others.", "The couplings are from the energies of collinear orders, with the relaxed crystal held. 24 runs were made, in cells of up to 40 atoms. The k-meshes have 48 to 96 points. The order's distortion, which is averaged out of the structure, is left out of these runs too. It lowers the calculated order, so the model can understate that order's stability and its ordering temperature.", "The model leaves out anisotropy, which can hold a collinear order against a small gain.", "The Curie–Weiss temperature is much rougher than an ordering temperature, and can have the wrong sign where couplings compete.", "A coupling's neighbours are the number of such pairs that an atom of its first site has, on average.", "With a U the couplings and magnons may still be too strong. Classical spins order too low, which can hide that in the temperature.", "The remaining notes are on the crystal's structure and ground state.", "A real form can lie above another if it is made at high pressure or temperature. DFT can also misrank two forms, as r²SCAN puts rutile above anatase, and hcp Co above bcc.", "In our tests on oxides, the gap in r²SCAN with a U missed measured ones by 0.5 eV on average, and was about as often too wide as too narrow.", "r²SCAN+U can choose the wrong magnetic order, or give one to a crystal that really has none."], "caution": "Some of these results are doubtful; see the notes after them.", "structure": {"cell": {"a": 5.212, "b": 7.501, "c": 5.118}, "sites": [["Mn", "4c", 0.0483, 0.25, 0.4932], ["V", "4a", 0, 0, 0], ["O", "4c", 0.4509, 0.25, 0.61], ["O", "8d", 0.2023, 0.5574, 0.6798]], "relaxed_in": "r²SCAN+U (U = 1.7 eV on Mn and 1 eV on V)", "starting_structure": "a calculated one from the Materials Project"}, "values": {"neel_temperature_K": null, "mean_field_temperature_K": null, "curie_weiss_temperature_K": -78, "model_keeps_the_order": false, "magnon_bandwidth_meV": null, "mean_spins_with_what_they_induce_μB": {"Mn": 5.0, "V": 1.0}, "chief_couplings": [{"pair": "Mn–V", "distance_Å": 3.01, "neighbours": 2, "spins": "half opposed", "J_meV": -1.0}, {"pair": "Mn–V", "distance_Å": 3.15, "neighbours": 2, "spins": "half opposed", "J_meV": 0.6}, {"pair": "Mn–V", "distance_Å": 3.21, "neighbours": 2, "spins": "half opposed", "J_meV": -4.2}, {"pair": "Mn–V", "distance_Å": 3.42, "neighbours": 2, "spins": "half opposed", "J_meV": 10.2}, {"pair": "Mn–Mn", "distance_Å": 3.6, "neighbours": 2, "spins": "parallel", "J_meV": 1.1}, {"pair": "Mn–Mn", "distance_Å": 3.7, "neighbours": 2, "spins": "parallel", "J_meV": -4.8}, {"pair": "Mn–Mn", "distance_Å": 3.78, "neighbours": 2, "spins": "opposed", "J_meV": -2.9}, {"pair": "Mn–Mn", "distance_Å": 5.0, "neighbours": 4, "spins": "opposed", "J_meV": -2.2}, {"pair": "Mn–Mn", "distance_Å": 5.12, "neighbours": 2, "spins": "parallel", "J_meV": -0.6}, {"pair": "Mn–Mn", "distance_Å": 5.21, "neighbours": 2, "spins": "parallel", "J_meV": -1.2}, {"pair": "V–V", "distance_Å": 3.65, "neighbours": 4, "spins": "parallel", "J_meV": 5.4}, {"pair": "V–V", "distance_Å": 3.75, "neighbours": 2, "spins": "opposed", "J_meV": -10.7}, {"pair": "V–V", "distance_Å": 5.12, "neighbours": 2, "spins": "parallel", "J_meV": 0.7}, {"pair": "V–V", "distance_Å": 5.24, "neighbours": 8, "spins": "opposed", "J_meV": 0.6}]}, "measured": ["The measured magnetic order of its Mn atoms is antiferromagnetic, either a helix or a spin-density wave, at 1.7 K, by neutron diffraction, on a powder (Markkula et al., Physical Review B, 2011).", "The measured Néel temperature of its Mn atoms is 46.3 K, by neutron diffraction, on a powder (Markkula et al., Physical Review B, 2011).", "The measured Weiss temperature is −154 K, fitted between 120 and 200 K, from the magnetic susceptibility, on a polycrystal (Markkula et al., Physical Review B, 2011).", "A real order can be non-collinear, or repeat over a longer distance than any of the few arrangements that are calculated.", "A measured Weiss temperature is the intercept of a fit, and depends on the range that is fitted and on the crystal field as well as on the exchange.", "Measured: Curie-Weiss temperature -154 K (for Mn, fitted between 120 and 200 K, from the magnetic susceptibility, on a polycrystal).", "Measured: Curie-Weiss temperature -250 K (MnVO3 II, orthorhombic distorted perovskite, Curie-Weiss fit above 100 K)."], "ground_state": {"method": "r²SCAN+U", "program": "dft", "energy_above_hull_meV_per_atom": 57, "magnetic_order": "antiferromagnetic"}, "notes_on_the_results": {"notes": ["They are fitted to E = −Σ J e·e over pairs of unit vectors, so a positive J favours parallel spins. There are 16 couplings, out to 5.2 Å, which take in those of longer bonds. Of the couplings, 1 is too small to tell from none, and taken as none. The fit misses the energies by 0.27 meV per spin, where those energies span 33 meV per spin.", "All of one atom's couplings add up to: Mn +3.29, V +39.1 meV. In such a sum each counts as positive where it favours this order. In the model, parallel spins lie 9.7 meV per spin above this order, with the structure held.", "Cooled in UppASD, the model ends in a spiral or canted state, 4.3 meV per spin below this order. That gain is 28.8% of the cooled state's energy. In that state the Mn–V pairs at 3.42 Å that are opposed in this order have a mean cosine of +0.35, and the Mn–Mn pairs at 3.70 Å that are parallel in this order have a mean cosine of −1.00.", "In a classical Monte Carlo (UppASD) the cooled state orders at 55 K, against 151 K in mean field. Since that state isn't the collinear order that was calculated, neither of its temperatures is given as a value.", "With the same couplings, quantum spins that all had one S would have mean-field and Curie–Weiss temperatures (S + 1)/S times as large as these classical ones. But the model's moments differ in size, and if the real spins do too, no such factor holds.", "The remaining notes are on the crystal's structure and ground state.", "Another structure of this formula, one from OQMD in space group P-1, lies 46 meV per atom below the crystal.", "In its magnetic order, a distortion shifts atoms by up to 0.07 Å, which is averaged out in the structure that is given."]}, "run_times": {"this_property": ["r²SCAN+U single point, 22 runs (spin-polarised): from 14 s (20 atoms, 96 k-points) to 61 s (40 atoms, 54 k-points) on 16 vCPUs (AMD EPYC), summing to 11 min.", "r²SCAN+U single point, 2 runs (20 atoms, 96 k-points, spin-polarised): 33 to 34 s each on 4 vCPUs (AMD EPYC).", "UppASD, classical Heisenberg Monte Carlo temperature scan with the model's ground state (8 spins and 92 couplings per cell, supercells of some thousands of spins): 29 s on 16 vCPUs (AMD EPYC).", "Together these used 3.1 vCPU-hours."]}}